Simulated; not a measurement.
{"formula": "YBi2TaO8", "space_group": "Cmmm", "property": "band gap", "method": {"name": "HSE06, without phonons or spin–orbit coupling, but for the values that name the coupling", "program": "dft", "known_error": "In our tests HSE06 closed several narrow gaps, of up to 0.3 eV, and an optical one of 0.75 eV. A zero can also be false where the real crystal has a lower symmetry."}, "notes": ["The calculation keeps the crystal's symmetry, so it could miss a gap that needs orbitals or charges to order, or atoms to pair."], "caution": "The crystal's structure or ground state is in some doubt; see the notes after the results.", "structure": {"cell": {"a": 7.059, "b": 7.091, "c": 6.827}, "sites": [["Y", "2a", 0, 0, 0], ["Bi", "4l", 0, 0.5, 0.2553], ["Ta", "2d", 0, 0, 0.5], ["O", "4i", 0, 0.3151, 0], ["O", "4j", 0, 0.285, 0.5], ["O", "8o", 0.1837, 0, 0.2787]], "relaxed_in": "r²SCAN", "starting_structure": "a calculated one from the Alexandria database"}, "values": {"band_gap_eV": 0.0, "band_gap_with_spin_orbit_eV": 0.0}, "ground_state": {"method": "r²SCAN", "program": "dft", "energy_above_hull_meV_per_atom": 118, "band_gap_eV": 0.0, "band_gap_with_spin_orbit_eV": 0.0, "magnetic_order": "none"}, "notes_on_the_results": {"notes": ["When HSE06 is made self-consistent with spin–orbit coupling, there is still no gap.", "The remaining notes are on the crystal's structure and ground state.", "By the formula's charges, its Bi has a partly filled s shell, so in the real crystal those ions may split into two valences and open a gap. In our tests BaBiO₃, SrBiO₃ and BiO₂ were metals with one Bi site, but had gaps in lower forms with two."]}, "run_times": {"this_property": ["HSE06 single point with band energies (12 atoms, 108 k-points, bands at 8 k-points): 29 s on 16 vCPUs (AMD EPYC).", "HSE06 single point (12 atoms, 108 k-points): 24 s on 16 vCPUs (AMD EPYC).", "r²SCAN+SOC single point with band energies (12 atoms, 150 k-points, with a search for the band edges over many further k-points): 17 s on 16 vCPUs (AMD EPYC).", "HSE06+SOC single point with band energies (12 atoms, 108 k-points, bands at 3 k-points): 3.4 min on 32 vCPUs (AMD EPYC).", "Together these used 2.1 vCPU-hours."]}}